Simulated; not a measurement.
{"formula": "K5SiO4(OH)", "space_group": "C2/m", "property": "refractive index and optical absorption", "method": {"name": "r²SCAN by independent particles, moved to HSE06's gap, without excitons, local fields, phonons or spin–orbit coupling", "program": "dft", "known_error": "In our tests on 54 crystals with direct gaps over 1.2 eV, it missed the refractive index measured below the gap by 3% on average, while Abbe numbers were about a quarter too high, and absorption near the edge was often only half the measured."}, "notes": ["The remaining notes are on the crystal's structure and ground state.", "The gap in r²SCAN is typically 20 to 30% too narrow, by our tests."], "values": {"refractive_index_at_long_wavelengths": 1.57, "electronic_permittivity": 2.45, "refractive_index_at_589_nm": 1.58, "refractive_index_at_589_nm_by_polarisation": {"at 52° from a": 1.58, "at 35° from c": 1.59, "along b": 1.59}, "birefringence_at_long_wavelengths": 0.009, "birefringence_at_589_nm": 0.01, "abbe_number": 51, "onset_of_direct_absorption_at_1_per_μm_eV": 5.67, "onset_above_band_gap_eV": 0.91, "onset_of_direct_absorption_at_10_per_μm_eV": 6.21, "direct_absorption_at_589_nm_per_μm": 0, "efficiency_of_an_ideal_solar_cell_0.5_μm_thick_by_direct_absorption_percent": 0.0}, "structure": {"cell": {"a": 7.041, "b": 10.273, "c": 11.445, "beta": 106.68}, "sites": [["K", "4g", 0, 0.1908, 0], ["K", "4i", 0.2232, 0, 0.4655], ["K", "4i", 0.2897, 0, 0.8993], ["K", "8j", 0.1531, 0.2605, 0.3046], ["H", "4h", 0, 0.292, 0.5], ["Si", "4i", 0.3299, 0, 0.1976], ["O", "4h", 0, 0.1982, 0.5], ["O", "4i", 0.0982, 0, 0.2031], ["O", "4i", 0.4854, 0, 0.3358], ["O", "8j", 0.1277, 0.3697, 0.8759]], "relaxed_in": "r²SCAN", "starting_structure": "a guess, made by putting other elements into another crystal's structure, and relaxing or resizing it with learned potentials"}, "ground_state": {"method": "r²SCAN", "program": "dft", "energy_above_hull_meV_per_atom": 0, "magnetic_order": "none"}, "notes_on_the_results": {"notes": ["Every transition is moved up by 0.97 eV, which makes the least direct gap 4.84 eV, as in HSE06. The band gap in HSE06 is 4.77 eV, and without phonons nothing is absorbed between the two.", "The transition across r²SCAN's least direct gap, at Γ, is forbidden or nearly so: its Kane energy 2|p|²/m is under 0.01 eV. The first transition at that point whose mean Kane energy is 1 eV or more lies 0.84 eV higher.", "Direct absorption that is under 1 per μm, but can still matter in a thick piece, begins at the least direct gap of 4.84 eV.", "Some polarisation reaches 1 per μm at 5.66 eV, and at 5.78 eV all of them do, a spread of 0.12 eV. The first polarisation lies at 10° from c and the last nearly perpendicular to the bc plane, 85° apart.", "Up to 12 eV, the mean ε₂, smoothed by 0.1 eV, has peaks of 1.4 at 7.8 eV and 2.2 at 10.4 eV.", "The onsets share the error of HSE06's gap. In our tests on crystals other than halides to which it gave 4 to 6 eV, HSE06 missed 14 measured band gaps by 0.4 eV on average, nearly always too narrow, and 28 edges of absorption by as much, either way."]}, "run_times": {"this_property": ["HSE06 single point with band energies (24 atoms, 12 k-points, bands at 5 k-points): 12 s on 16 vCPUs (AMD EPYC).", "r²SCAN single point with independent-particle optics (24 atoms, 45 k-points, 161 bands, k·p interpolation between the k-points): 94 s on 4 vCPUs (Intel Xeon).", "r²SCAN single point with independent-particle optics (24 atoms, 45 k-points, 1 k-point for the optics, 45 empty bands): 38 s on 4 vCPUs (Intel Xeon).", "Together these used 12 vCPU-minutes."]}}